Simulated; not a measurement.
{"formula": "SrBi2Nb2O9", "space_group": "Cmc2_1", "property": "surface energy and band edges", "of": {"face": "(3 1 0)", "termination": "O (out of 4 O), with O (out of BiO) at 0.48 Å, half a plane of Nb at 1.33 Å, Bi (out of BiO) at 2.17 Å, 3 O at 2.37 Å, Sr at 2.49 Å, 3 O (out of 4 O) at 2.62 Å and O at 2.93 Å beneath it as cut"}, "method": {"name": "r²SCAN on a slab", "program": "dft"}, "notes": ["The cut isn't flat, but goes round some atoms.", "The cut breaks 9.5 Bi–O (2.23 to 2.67 Å), 7.1 Sr–O (2.62 to 3.05 Å) and 4.8 Nb–O (2.12 Å) bonds per nm², for the two new faces together.", "The slab is bare and stoichiometric. A learned potential (PET-OMat) chose its cut and starting positions, from which r²SCAN relaxed it, with its middle held.", "The values leave out spin–orbit coupling."], "caution": "Some of these results are doubtful; see the notes after them.", "structure": {"cell": {"a": 24.981, "b": 5.573, "c": 5.591}, "sites": [["Sr", "4a", 0, 0.25, 0], ["Bi", "8b", 0.1998, 0.2188, 0.078], ["Nb", "8b", 0.0835, 0.2504, 0.4966], ["O", "4a", 0, 0.297, 0.4636], ["O", "8b", 0.0675, 0.0188, 0.7378], ["O", "8b", 0.0847, 0.4754, 0.1987], ["O", "8b", 0.1567, 0.1833, 0.4613], ["O", "8b", 0.2501, 0.479, 0.2829]], "relaxed_in": "r²SCAN", "starting_structure": "a calculated one from the Materials Project", "slab": {"atoms": 140, "thickness_A": 23.2, "surface_cell": {"a": 5.59, "b": 15.03, "gamma": 90.0}}}, "values": {"surface_energy_J_per_m2": null, "ionisation_energy_eV": null, "electron_affinity_eV": null}, "ground_state": {"method": "r²SCAN", "program": "dft", "energy_above_hull_meV_per_atom": 0, "magnetic_order": "none"}, "notes_on_the_results": {"notes": ["More than 3.5 Å below the face, neighbouring atoms move 0.8 Å against each other as the slab relaxes, so it may no longer be a piece of this crystal. So its figures are unreliable, and none is given as a value.", "The remaining notes are on the crystal's structure and ground state.", "Without spin–orbit coupling, a wide gap in r²SCAN of an oxide of Bi is typically within about 10% of the measured edge of absorption."], "on_the_method": {"known_error": "None applies, since it gives no value."}}, "run_times": {"this_property": ["The learned potential PET-OMat, first guess at the structure, which DFT may not use (28 atoms): 8 s on 4 vCPUs (Intel Xeon).", "The learned potential PET-OMat, screening and relaxations of candidate slabs, 4 runs: from 2.3 min (at most 128 atoms, 1 face) to 8.3 min (at most 128 atoms, 13 faces) on 16 vCPUs, summing to 18 min.", "r²SCAN relaxation in a fixed cell (56 atoms, 6 k-points, cell with vacuum, 10 steps): 5 s on one H100 GPU.", "r²SCAN relaxation in a fixed cell (56 atoms, 6 k-points, cell with vacuum, 10 steps): 83 s on 16 vCPUs (AMD EPYC).", "r²SCAN single point, 3 runs: from 80 s (28 atoms, 40 k-points) to 2.3 min (56 atoms, 8 k-points, cell with vacuum) on 4 vCPUs (Intel Xeon), summing to 4.9 min.", "r²SCAN relaxation in a fixed cell, 6 runs (cell with vacuum): from 16 s (28 atoms, 9 k-points, 6 steps) to 3.5 min (140 atoms, 6 k-points, 13 steps) on 16 vCPUs (AMD EPYC), summing to 7.9 min.", "r²SCAN single point, 5 runs (cell with vacuum): from 25 s (56 atoms, 16 k-points) to 73 s (140 atoms, 8 k-points) on 16 vCPUs (AMD EPYC), summing to 3.8 min.", "r²SCAN single point, 6 runs: from 21 s (28 atoms, 9 k-points, cell with vacuum) to 36 s (56 atoms, 3 k-points, cell with vacuum) on 4 vCPUs (AMD EPYC), summing to 3.0 min.", "r²SCAN single point with band energies, 4 runs (cell with vacuum): from 61 s (56 atoms, 16 k-points, bands at 28 k-points) to 5.0 min (140 atoms, 8 k-points, bands at 18 k-points) on 16 vCPUs (AMD EPYC), summing to 9.4 min.", "r²SCAN single point with band energies (28 atoms, 36 k-points, bands at 1 k-point): 23 s on 4 vCPUs (AMD EPYC).", "HSE06 single point (28 atoms, 36 k-points): 54 s on 16 vCPUs (AMD EPYC).", "HSE06 single point with band energies (28 atoms, 36 k-points, bands at 1 k-point): 72 s on 16 vCPUs (AMD EPYC).", "HSE06 single point, 3 runs (cell with vacuum): from 54 s (28 atoms, 9 k-points) to 98 s (56 atoms, 3 k-points) on 16 vCPUs, summing to 4.0 min.", "Together these used 13 vCPU-hours and 5 s of an H100.", "These runs were for 4 cuts of its faces together."]}}